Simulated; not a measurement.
{"formula": "Rh5Zn3", "space_group": "Cmmm", "property": "plasma frequency and Fermi velocity", "method": {"name": "r²SCAN", "program": "The DFT code and BoltzTraP2 26.3.1", "known_error": "In our tests on 28 metals, its plasma frequencies missed the measured ones by 13% in the median and were mostly too high, most of all in the magnets Fe and FeSn, at 1.7 and 2.6 times the measured."}, "notes": ["BoltzTraP2 interpolated the bands from 768 irreducible k-points. The sums over the Fermi surface are at 300 K, without spin–orbit coupling. The plasma frequency is Drude's, unscreened. All electrons are taken to have one mean free path λ, which isn't calculated. Correlations that make electrons heavier are left out."], "structure": {"cell": {"a": 6.097, "b": 8.433, "c": 4.215}, "sites": [["Rh", "2a", 0, 0, 0], ["Rh", "4e", 0.25, 0.25, 0], ["Rh", "4h", 0.2623, 0, 0.5], ["Zn", "2b", 0.5, 0, 0], ["Zn", "4j", 0, 0.24, 0.5]], "relaxed_in": "r²SCAN", "starting_structure": "a calculated one from the Alexandria database"}, "values": {"plasma_frequency_eV": 3.56, "rms_fermi_velocity_1e5_m_per_s": 2.78, "resistivity_times_mean_free_path_1e-16_ohm_m2": 12.0, "lowest_plasma_frequency_eV": 3.23, "highest_plasma_frequency_eV": 3.97, "resistivity_times_mean_free_path_along_best_axis_1e-16_ohm_m2": 9.86, "resistivity_times_mean_free_path_along_worst_axis_1e-16_ohm_m2": 13.7}, "ground_state": {"method": "r²SCAN", "program": "dft", "energy_above_hull_meV_per_atom": 92, "magnetic_order": "none"}, "notes_on_the_results": {"notes": ["The plasma frequency is 3.97 eV along b, 3.42 along a and 3.23 along c, with a root mean square of 3.56. On their own k-mesh, these sums have 0.85 states per eV and atom at the Fermi level.", "The resistivity times λ is 9.86 × 10⁻¹⁶ Ω m² along b, 13.2 along c and 13.7 along a, with a harmonic mean of 12.0."]}, "run_times": {"this_property": ["r²SCAN single point with band energies (8 atoms, 420 k-points, bands at 128 k-points): 18 s on 4 vCPUs (Intel Xeon).", "r²SCAN single point with band energies, 4 runs (8 atoms, 420 k-points): from 6 s (bands at 324 k-points) to 12 s (bands at 320 k-points) on 16 vCPUs, summing to 40 s.", "BoltzTraP2, band interpolation and Boltzmann transport, 3 runs (8 atoms, 8 bands): from 5 s (128 irreducible k-points) to 6 s (768 irreducible k-points) on 4 vCPUs (AMD EPYC), summing to 17 s.", "Together these used 13 vCPU-minutes."]}}